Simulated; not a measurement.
{"formula": "OsP2", "space_group": "Pnnm", "property": "relaxed structure and ground state", "method": {"name": "optB88-vdW", "program": "VASP 6.6.1", "in_general": "The crystal is relaxed with density functional theory in VASP, a plane-wave PAW code, using optB88-vdW, a nonlocal van der Waals functional, with spin. DFT starts from a learned potential's guess (PET-MAD or PET-OMat) where that lies near the starting structure, and from the starting structure too where the guess goes far. A few collinear magnetic orders are tried wherever a moment survives, and the relaxation keeps the starting symmetry unless such an order lowers it. All this is at 0 K, for perfectly ordered crystals, without zero-point energy, spin–orbit coupling or a Hubbard U. VASP gives the energies, forces and stresses, and our own optimiser moves the atoms and the cell, with the stress corrected for the finite cutoff."}, "structure": {"cell": {"a": 5.14, "b": 5.953, "c": 2.968}, "sites": [["Os", "2a", 0, 0, 0], ["P", "4g", 0.1631, 0.3724, 0]], "relaxed_in": "optB88-vdW", "starting_structure": "a measured one from the Crystallography Open Database", "before_relaxation": {"space_group": "Pnnm", "cell": {"a": 5.101, "b": 5.902, "c": 2.918}, "sites": [["Os", "2a", 0, 0, 0], ["P", "4g", 0.1634, 0.3723, 0]]}}, "values": {"volume_Å3_per_atom": 15.14, "density_g_per_cm3": 9.22, "formation_energy_eV_per_atom": -0.513, "band_gap_eV": 0.74, "least_direct_gap_eV": 1.01, "magnetic_order": "none"}, "measured": ["Measured at an unlisted temperature: a = 5.101 Å, b = 5.902 Å and c = 2.918 Å (Acta Chemica Scandinavica A 31, 253, 1977; COD 9009916). The relaxed volume is 3.4% larger. In the measured cell, the relaxed fractional coordinates put every atom within 0.01 Å of its measured place."], "notes_on_the_results": {"notes": ["Relaxed OsP₂: space group Pnnm, 6 atoms in the primitive cell, 15.14 Å³ per atom, 9.22 g/cm³", "Neighbours: Os has 6 P (2 at 2.37 and 4 at 2.40 Å) and 2 Os at 2.97 Å [OsP₆ octahedron, angles 76 to 104°]. P has 1 P at 2.26 Å and 3 Os (1 at 2.37 and 2 at 2.40 Å).", "Formation energy: −0.513 eV per atom, from hcp Os (space group P6_3/mmc) and black P (space group Cmce; measured enthalpies start from red P or else from white P, which lies higher).", "Magnetism: no moments survive from a start with parallel spins.", "Band gap (optB88-vdW): 0.74 eV, indirect, from a point near k = (0, 0.37, 0.19) to a point near k = (0, 0, 0.15). The least direct gap is 1.01 eV, at a point near k = (0, 0, 0.06). Here k is in the reciprocal axes of the conventional cell."]}, "run_times": {"this_calculation": ["The learned potential PET-MAD, first guess at the structure, which DFT may not use (6 atoms): 11 s on 4 vCPUs (AMD EPYC).", "VASP, optB88-vdW single point, 2 runs (6 atoms): 16 s (54 k-points, spin-polarised, light settings) and 47 s (224 k-points) on 16 vCPUs.", "The learned potential PET-OMat, finite-difference Hessian to precondition DFT's relaxation (6 atoms): 10 s on 4 vCPUs (AMD EPYC).", "VASP, optB88-vdW relaxation (6 atoms, 54 k-points, 4 steps): 52 s on 16 vCPUs (AMD EPYC).", "VASP, optB88-vdW single point with band energies (6 atoms, 224 k-points, bands at 317 k-points): 57 s on 16 vCPUs (AMD EPYC).", "Together these used 47 vCPU-minutes."]}}